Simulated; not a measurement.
{"formula": "Sr3Pd4Sn4", "space_group": "Immm", "property": "plasma frequency and Fermi velocity", "method": {"name": "r²SCAN", "program": "The DFT code and BoltzTraP2 26.3.1", "known_error": "In our tests on 28 metals, its plasma frequencies missed the measured ones by 13% in the median and were mostly too high, most of all in the magnets Fe and FeSn, at 1.7 and 2.6 times the measured."}, "notes": ["BoltzTraP2 interpolated the bands from 963 irreducible k-points. The sums over the Fermi surface are at 300 K, without spin–orbit coupling. The plasma frequency is Drude's, unscreened. All electrons are taken to have one mean free path λ, which isn't calculated. Correlations that make electrons heavier are left out."], "structure": {"cell": {"a": 4.665, "b": 4.623, "c": 26.427}, "sites": [["Sr", "2a", 0, 0, 0], ["Sr", "4j", 0.5, 0, 0.351], ["Pd", "4i", 0, 0, 0.2486], ["Pd", "4j", 0.5, 0, 0.1012], ["Sn", "4i", 0, 0, 0.447], ["Sn", "4j", 0.5, 0, 0.2009]], "relaxed_in": "r²SCAN", "starting_structure": "a calculated one from the Open Quantum Materials Database"}, "values": {"plasma_frequency_eV": 3.85, "rms_fermi_velocity_1e5_m_per_s": 5.77, "resistivity_times_mean_free_path_1e-16_ohm_m2": 20.2, "lowest_plasma_frequency_eV": 2.38, "highest_plasma_frequency_eV": 4.71, "resistivity_times_mean_free_path_along_best_axis_1e-16_ohm_m2": 13.9, "resistivity_times_mean_free_path_along_worst_axis_1e-16_ohm_m2": 56.9}, "ground_state": {"method": "r²SCAN", "program": "dft", "energy_above_hull_meV_per_atom": 27, "magnetic_order": "none"}, "notes_on_the_results": {"notes": ["The plasma frequency is 4.71 eV along b, 4.07 along a and 2.38 along c, with a root mean square of 3.85. On their own k-mesh, these sums have 0.44 states per eV and atom at the Fermi level.", "The resistivity times λ is 13.9 × 10⁻¹⁶ Ω m² along b, 17.0 along a and 56.9 along c, with a harmonic mean of 20.2."]}, "run_times": {"this_property": ["r²SCAN single point with band energies, 7 runs (11 atoms, 144 k-points): from 11 s (bands at 57 k-points) to 52 s (bands at 963 k-points) on 16 vCPUs (AMD EPYC), summing to 3.9 min.", "BoltzTraP2, band interpolation and Boltzmann transport, 4 runs (11 atoms, 8 bands): from 4 s (57 irreducible k-points) to 8 s (963 irreducible k-points) on 4 vCPUs (AMD EPYC), summing to 21 s.", "Together these used 64 vCPU-minutes."]}}